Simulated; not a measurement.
{"fragment": "Ta(NH)I", "formula": "TaHNI", "face": "ε-TaN(10-11)", "about": "Part of a network of reactions for the thermal atomic layer deposition of TaN on itself. The slab was cut from the crystal at rev-vdW-DF2's lattice (a = 5.210, c = 2.913 Å), and is 9.2 Å thick, with its lowest 58% of atoms held and N outermost. In rev-vdW-DF2 it had the lowest surface energy of 12 endings with the film's own formula, of 4 low-index faces that aren't polar, each in its smallest cell. In rev-vdW-DF2's tests of this slab with Cl, CO and an adatom, a finer k-mesh than the energies' moved an energy of adsorption by up to 0.02 eV (0.7%), a wider cell (where the site was the same) by 0.006 eV (0.3%), and more held layers by 0.03 eV (1.1%), where the percentages are of those energies' mean size. Vibrations are taken on a rigid slab, so by the reduced mass the stretch of a bond to one of its N, other than H's, can be a quarter or more too low. The film is taken to be this form of the crystal, though it may grow in another, or be amorphous.", "method": "Plane-wave PAW DFT. rev-vdW-DF2 made the structures and vibrations, from starts that learned potentials proposed, and r²SCAN+rVV10, optB88-vdW and RPBE are single points on those structures. optB88-vdW is close kin to rev-vdW-DF2, so their agreement shows little, and RPBE has no dispersion, so it binds large fragments too weakly. A star marks what is adsorbed. Each fragment is alone in its cell on a clean face, where a film that grows is crowded and rough. Energies are electronic, with no zero-point energy unless they say so. The slab is Ta48N48, with its lowest 56 atoms held, in a cell of 1.12 nm² by 25 Å, with a dipole correction. Its k-mesh is 2×2 shifted for structures and 3×3 shifted for energies, which are extrapolated from a Gaussian smearing of 0.2 eV. Each energy had a search for lower electronic states. rev-vdW-DF2's also tested for a magnet, and the other methods have spin only where it found one. Free molecules and solids were relaxed in rev-vdW-DF2 too, in cells and meshes of their own, and each method has one cutoff for them and the slab. Atoms count as bonded within 1.22 times the sum of their covalent radii plus 0.1 Å, and hollows of different stacking aren't told apart. Wavenumbers are with the slab held still, so by the reduced mass the stretch of a bond to one of its atoms is too low, by up to about half where that atom is much the lighter.", "search": "The learned potential PET-MAD relaxed 112 starts, which were made by docking it at random sites. It then tried 64 changes to the lowest. Another learned potential relaxed 144 more starts. DFT relaxed 5 of the proposed structures.", "known_errors": ["Against 9 binding energies of H, O and small molecules on Ru, Rh and Ir, derived from measurements, the mean absolute error was 0.33 eV (29% of the mean size) in rev-vdW-DF2, 0.49 (43%) in r²SCAN+rVV10, 0.33 (29%) in optB88-vdW and 0.29 (25%) in RPBE. In rev-vdW-DF2, all of them were too strong. RPBE's error is mostly that of NH₃ and two alkanes, which it binds too weakly or not at all. In rev-vdW-DF2, 7 differences between them of over 0.2 eV (0.61 on average) were 25% off, and 100% had the right sign. So rev-vdW-DF2 missed our pass mark (0.2 eV and 25%, with differences under 50% off and 85% right in sign). Trends between faces are barely tested. No measured case had a halogen, a precursor or a large ligand, or was on Mo or a compound.", "In all 26 whole reactions that were checked against tabulated enthalpies (of metal halides, carbonyls and RuO₄), all four methods put the way from the gaseous precursor to the film too far uphill, by a mean 1.6 to 1.9 eV a molecule (47% to 57% of the mean size). Their spread doesn't show this error, and how it's shared among the steps is unknown.", "A random 75 early fragments were searched again, about three times as hard and from another seed. In rev-vdW-DF2 that found a state over 0.1 eV lower (3% of a mean formation energy) in 6 of them, by at most 0.8 eV. The larger ones among them had had about 50 to 65 starts on PET-MAD, where later ones have 112."], "first_starts_that_became_something_else_on_PET-MAD": {"Ta(NH)* + I*": 4}, "formation_energy_eV": {"reaction": "Ta(solid) + HI(g) + NH3(g) → Ta(NH)I* + 1.5 H2(g)", "rev-vdW-DF2": -3.28, "r²SCAN+rVV10": -3.53, "optB88-vdW": -3.51, "RPBE": -2.63, "range": "0.90 eV, 28% of their mean size (0.25 eV without RPBE)", "signs": "agree"}, "in_rev-vdW-DF2": {"bonded": "Ta to 1 N and 4 Ta; N to 2 Ta", "bonds_to_the_slab_Å": {"Ta1–N(s)": [2.06], "Ta1–Ta(s)": [2.77, 2.84, 3.23, 3.29], "N3–Ta(s)": [2.15, 2.3]}, "own_bonds_Å": {"Ta1–I2": 2.68, "Ta1–N3": 2.03, "N3–H4": 1.03}, "bader_charge_e": -0.36, "bader_charges_e": {"Ta1": 1.22, "I2": -0.5, "N3": -1.46, "H4": 0.39}, "work_function_eV": {"clean": 4.28, "with_it": 4.56}, "d_band_centre_of_the_bonded_atoms_when_clean_eV": 0.9, "largest_move_of_a_slab_atom_Å": 0.22, "wavenumbers_cm-1": "14 22 94 111 149 215 295 478 556 726 795 3333", "poses_and_their_eV_above_it_on_the_structures_mesh": [["Ta to 1 N and 4 Ta; N to 2 Ta", 0.0], ["Ta to 1 N and 4 Ta; I to 1 Ta; N to 2 Ta", 0.02], ["Ta to 2 N and 4 Ta; I to 1 Ta; N to 1 Ta", 0.15], ["Ta to 2 N and 4 Ta; N to 2 Ta", 0.17]], "structure_Å": "Ta1 0.00 0.00 1.27; I2 0.54 -0.50 3.85; N3 -1.38 1.44 0.91; H4 -2.05 1.78 1.62; Ta(s) 0.92 0.33 -1.32; Ta(s) -2.51 0.30 -0.73; Ta(s) -0.48 -2.17 -0.50; Ta(s) -0.39 2.76 -0.46; N(s) 1.28 -1.17 0.17"}, "run_times": ["a search for a fragment's poses with the learned potential PET-MAD (100 atoms): 606 s on 16 vCPUs (AMD EPYC).", "relaxations with a learned potential, and not DFT (100 atoms): 28 s on one shared H100.", "rev-vdW-DF2 relaxation of a slab, 6 runs (96 to 100 atoms): 72 to 704 s each on 16 vCPUs (AMD EPYC, Intel Xeon).", "rev-vdW-DF2 single point on a slab, with a search for lower electronic states, 4 runs (96 to 100 atoms): 51 to 1,189 s each on 16 vCPUs (Intel Xeon).", "r²SCAN+rVV10 single point on a slab, with a search for lower electronic states, 2 runs (96 to 100 atoms): 258 to 514 s each on 16 vCPUs (AMD EPYC, Intel Xeon).", "optB88-vdW single point on a slab, with a search for lower electronic states, 2 runs (96 to 100 atoms): 78 to 96 s each on 16 vCPUs (AMD EPYC, Intel Xeon).", "RPBE single point on a slab, with a search for lower electronic states, 2 runs (96 to 100 atoms): 153 to 170 s each on 16 vCPUs (Intel Xeon).", "rev-vdW-DF2 force constants of an adsorbate by finite differences in the DFT code (100 atoms): 689 s on 16 vCPUs (Intel Xeon)."]}